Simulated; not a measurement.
{"formula": "NbCo4Ag", "space_group": "F-43m", "property": "magnetic ground state among collinear orders", "method": {"name": "r²SCAN", "program": "dft", "known_error": "On metals of V to Ni other than oxides and halides in our tests, it told rightly whether a magnet has a net moment or is an antiferromagnet in 82 of 96, made strong magnets' net moments 14% too large on average, and gave moments to 13 of 22 that have no magnetic order. Its competing phases and elements may have used any of our builds. Put on one zero, their energies agreed within 0.13 meV per atom in nine of ten, but about one magnetic run in fifty ended in another state."}, "notes": ["The moments are spins alone, and a site's is that within a sphere whose radius is about 0.4 of its atom's shortest bond.", "Moments that are too large can reverse the polarisation's sign, as they do in iron.", "r²SCAN puts the magnetic metals Cr, Fe and Co too low in energy beside many of their compounds, so one that has been made can seem unstable, most of all where that element is among its competing phases.", "In our tests r²SCAN made most magnetic metals' net moments too large, a few by over half. A weak moment can be several times too large, and even a large one may not be real."], "caution": "Some of these results are doubtful; see the notes after them.", "values": {"magnetic_order": "ferrimagnetic", "kind_of_order_is_decided_in_this_method": true, "net_moment_μB_per_formula_unit": 5.83, "magnetisation_T": 0.88, "site_moments_μB": {"Nb": -0.62, "Co": 1.79, "Ag": -0.05}, "spin_polarisation_at_fermi_level_percent": -67, "list_of_orders": [{"order": "the ground state's order (spins opposed in none of the Co–Co pairs at 2.38 Å, none at 2.40 Å and all of the Co–Nb pairs at 2.80 Å)", "energy_meV_per_magnetic_atom": 0}, {"order": "spins opposed in none of the Co–Co pairs at 2.38 Å, half at 2.40 Å and 3/4 of the Co–Nb pairs at 2.80 Å (0.4 μB on Nb)", "energy_meV_per_magnetic_atom": 54}, {"order": "spins opposed in half of the Co–Co pairs at 2.38 Å and none at 2.40 Å (no moment on Nb)", "energy_meV_per_magnetic_atom": 57}]}, "structure": {"cell": {"a": 6.757}, "sites": [["Nb", "4a", 0, 0, 0], ["Co", "16e", 0.6256, 0.6256, 0.6256], ["Ag", "4c", 0.25, 0.25, 0.25]], "relaxed_in": "r²SCAN", "starting_structure": "a calculated one from the Alexandria database"}, "ground_state": {"method": "r²SCAN", "program": "dft", "energy_above_hull_meV_per_atom": 114}, "notes_on_the_results": {"notes": ["By their coarse meshes of k-points, the list's energies can be several meV off.", "The polarisation is averaged over about 0.1 eV, and is negative since it favours the minority spin.", "This is the lowest state found from 12 collinear starts. The list's distances and energies, per Co, are from rougher runs with fewer k-points, on the structure relaxed from parallel spins. With the two compared states relaxed and with the full k-points, the best other state whose large spins aren't parallel (spins opposed in half of the Co–Co pairs at 2.38 Å and none at 2.40 Å) lies 34 meV per Co higher. The list leaves out further states, from +87 up.", "The best other state, which lay at +57 meV per Co in the rougher runs, has relaxed into a structure that differs from the ground state's by a strain of up to 2.4% and shifts of up to 0.06 Å. A start with parallel spins that is relaxed from there falls into another state of its spins, and reaches no clearly lower form."]}}